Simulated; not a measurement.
{"formula": "YSc2Ir9", "space_group": "R-3m", "property": "optical response and colour of a metal", "method": {"name": "r²SCAN", "program": "dft", "known_error": "In our tests on 21 metals, its reflectance near 633 nm missed the measured one by 4 percentage points in the median, but by 19 to 28 in copper, TiN and AuAl₂, and in an earlier test by 38 in VN."}, "notes": ["The spectrum is that of independent particles, without local fields or spin–orbit coupling. The free electrons' damping isn't calculated, but taken as 0.1 eV. The transitions between bands are smeared by 0.1 eV, and their lifetimes, which would smooth peaks and dips, are left out.", "A reflectance is a flat surface's at normal incidence, and the colour is that of its mirror reflection in daylight. They and ε are means over polarisations. The film is free-standing and has that mean ε, and the sunlight is AM1.5G. The sphere is far smaller than the wavelength, and a value for a range is a mean over photon energy.", "The lowest plasmon is taken as the first energy at which ε₁ rises through zero with an ε₂ under 2, or under 5 if that zero is sharp. The strongest peak of energy loss can lie far higher. Over 8 eV ε₁ often grazes zero, so the plasmon can be many eV wide, and another zero could have counted. Its energy hasn't been tested against measurement."], "structure": {"cell": {"a": 5.212, "c": 25.815}, "sites": [["Y", "3a", 0, 0, 0], ["Sc", "6c", 0, 0, 0.1392], ["Ir", "3b", 0, 0, 0.5], ["Ir", "6c", 0, 0, 0.3337], ["Ir", "18h", 0.1656, 0.8344, 0.2494]], "relaxed_in": "r²SCAN", "starting_structure": "a calculated one from the Alexandria database"}, "values": {"unscreened_plasma_energy_of_free_electrons_eV": 3.18, "least_unscreened_plasma_energy_over_polarisations_eV": 3.03, "polarisation_of_plasmon_and_onset": "along c", "lowest_plasmon_eV": 14.8, "interband_onset_eV": null, "reflectance_percent": {"450 nm": 62, "550 nm": 65, "633 nm": 64, "650 nm": 65}, "permittivity_at_633_nm": {"ε1": -5.6, "ε2": 30}, "interband_ε2": {"0.5 eV": 112, "0.75 eV": 71, "1 eV": 62, "1.25 eV": 59, "1.5 eV": 47, "2 eV": 31, "3 eV": 18, "5 eV": 9.0}, "plasmonic_quality_−ε1/ε2_at_633_nm": 0.19, "colour_CIELAB": {"L*": 84, "a*": 0, "b*": 1, "C*": 1}, "sunlight_absorbed_by_an_opaque_piece_percent": 33, "daylight_through_a_10_nm_film_percent": 14, "width_of_hyperbolic_range_eV": 0.0, "absorption_of_a_small_sphere_in_water_um2_per_um3": {"400 to 700 nm": 11, "700 to 1350 nm": 2.9}, "mean_interband_ε2_from_800_to_2500_nm": 65}, "ground_state": {"method": "r²SCAN", "program": "dft", "energy_above_hull_meV_per_atom": 74, "magnetic_order": "none"}, "notes_on_the_results": {"notes": ["The free electrons' plasma energy is 3.18 eV (3.0 across c and 3.4 along c). The plasmon is given for light polarised along c, where the crystal conducts best. That polarisation's ε₁ first rises through zero at 0.84 eV, but with an ε₂ of 64 that is too damped to count as a plasmon. The lowest zero that is sharp, or has little loss, is the plasmon at 14.80 eV.", "For light polarised along c, the ε₂ of the transitions between bands is already over 1 at 0.3 eV, the lowest energy that is looked at, so no onset is given. A clear window, in which it stays under 1 just above the plasmon, is looked for only where the plasmon lies under 5 eV.", "At 633 nm, depending on the polarisation, it reflects 61% across c and 70% along c, a contrast of 9 points.", "The absorption of a small sphere of it in water has no strong, clear peak between 0.5 and 5 eV, but rises to 59 μm² per μm³ by 5 eV. The sphere's plasmon needs ε₁ near −3.5 and a small ε₂.", "From 1.05 eV to 1.21 eV, ε₁ is negative for one polarisation and positive for another. But to count as hyperbolic it has to be larger in size than ε₂ in both, and no such range is 0.05 eV wide. Within that stretch it comes nearest at 1.17 eV, where ε is −4.3 + 55i across c and 7.8 + 80i along c."]}, "run_times": {"this_property": ["r²SCAN single point with independent-particle optics (12 atoms, 338 k-points, 169-point k-mesh for the optics, 216 bands, k·p interpolation between the k-points): 4.2 min on 4 vCPUs (Intel Xeon)."]}}